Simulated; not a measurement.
{"formula": "Cu2InAlSe4", "space_group": "I-42m", "property": "point defect", "of": {"defect": "In vacancy"}, "method": {"name": "HSE06 supercell at one k-point, with the atoms held where r²SCAN left them after a search in PBEsol, and corrected for its size", "program": "VASP 6.6.1, with our DFT code for the band gap and the permittivities, and pydefect 0.10.1 for the correction"}, "notes": ["Charges from +1 to −3 were calculated, in a supercell of 48 atoms whose images lie 10.6 Å apart. There, at one mean-value k-point, away from Γ, VASP relaxed 25 defect structures with PBEsol, and then, with r²SCAN, the best at each charge that the defect held. A relaxation stops, often at its first step in the second functional, once it is predicted to gain under 4 meV more in the first or 8 meV in the second, and that gain is counted. One that runs out of steps may have up to 50 meV left. The size correction (after Kumagai and Oba) uses a static permittivity of 9.9 to 10.8 by axis, from our DFT code's perturbation theory with r²SCAN. That functional gives this crystal a direct gap of only 0.43 eV, so the permittivity is a rough one, from a coarse k-mesh that avoids the points of high symmetry.", "Each charge's spin was chosen at a k-point that splits degenerate levels, and in PBEsol unless another came close there, so a higher one may be the true one.", "The remaining notes are on the crystal's structure and ground state.", "r²SCAN puts Cu's and Ag's filled d levels too high, so such a compound's gap is typically 0.6 to 1.1 eV too narrow, and can close."], "caution": "Some of these results are doubtful; see the notes after them.", "values": {"host_band_gap_eV": 1.18, "stable_charges": [0, -1, -2, -3], "further_charges_may_be_stable": true, "transition_levels": [{"charges": "0/-1", "above_valence_band_eV": null, "below_conduction_band_eV": null}, {"charges": "-1/-2", "above_valence_band_eV": null, "below_conduction_band_eV": null}, {"charges": "-2/-3", "above_valence_band_eV": null, "below_conduction_band_eV": null}]}, "structure": {"cell": {"a": 5.694, "c": 11.354}, "sites": [["Cu", "4d", 0, 0.5, 0.25], ["In", "2a", 0, 0, 0], ["Al", "2b", 0, 0, 0.5], ["Se", "8i", 0.2341, 0.2341, 0.3673]], "relaxed_in": "r²SCAN", "starting_structure": "a calculated one from the Alexandria database"}, "ground_state": {"method": "r²SCAN", "program": "our DFT code", "energy_above_hull_meV_per_atom": 5, "magnetic_order": "none"}, "notes_on_the_results": {"notes": ["VASP then ran HSE06 on five of the defect's structures and on the perfect cell, with the atoms held. Those are the states that were stable in r²SCAN or might become so, and the hybrid hasn't tested any other charge. The valence-band top is the perfect cell's highest level, moved by r²SCAN's step from its k-point to the true top, and the gap of 1.2 eV is HSE06's by our DFT code.", "A carrier is widely spread in the hybrid. In so small a cell its exchange with itself and the size correction then make its level too deep, so that isn't settled. In our tests such acceptors came out 0.15 to 0.35 eV deeper than measured.", "As the Fermi level rises through the gap, the defect's charge goes from 0 to −1, then −2, then −3. (0/−1) isn't settled, and came out 0.34 eV above the valence-band top and 0.84 eV below the conduction-band bottom. (−1/−2) isn't settled, and came out 0.59 eV above the valence-band top and 0.58 eV below the conduction-band bottom. (−2/−3) isn't settled, and came out 1.10 eV above the valence-band top and 0.08 eV below the conduction-band bottom. No positive state was found to be stable in the gap (though the crossing (+1/0) lies only 0.46 eV inside the valence band).", "Counting from the valence-band top, the study from r²SCAN's energies, in the same gap, has (+1/−1) at 0.10 eV; (−1/−2) at 0.40 eV; (−2/−3) at 0.83 eV.", "At a charge of −3, its 4 nearest Se (at first 2.62 Å away) move about 0.2 Å inwards. At a charge of −2, with one unpaired electron, its 4 nearest Se (at first 2.62 Å away) move about 0.2 Å inwards. At a charge of −1, its 4 nearest Se (at first 2.62 Å away) move about 0.2 Å inwards. At a charge of 0, with three unpaired electrons, its 4 nearest Se (at first 2.62 Å away) move about 0.2 Å inwards.", "At a charge of 0, −1 and −2 a carrier has a wide orbital, which in so small a cell gains up to 0.12 eV too much by exchange with itself, so it may be bound that much less.", "At a charge of 0 and −1 at least one starting structure didn't settle, or rearranged the whole cell, and is left out. At a charge of −1 or above, the vacancy's holes can bond the anions around it in many ways. So further starting structures brought those anions together, or moved one towards the empty site. The most promising new structures, if any, were also relaxed in r²SCAN, and count where it finds them clearly lower. A still lower one isn't ruled out. That near the conduction-band bottom, and at so high a charge, (−2/−3) may not lie in the gap at all, given the error of the correction for the cell's size.", "The study in r²SCAN has these doubts, which the hybrid hasn't tested. With the Fermi level at the valence-band top, Cu on In's site and a distant vacancy of Cu together cost 1.4 eV less, so there this vacancy may turn into such a pair.", "In r²SCAN another spin lay about as low at a charge of −1. The hybrid wasn't run with that spin, so such a charge may be more stable than it seems here.", "Another form of this crystal is 1 meV per atom lower, so this one may be unstable to a distortion that this supercell can't hold."], "on_the_method": {"known_error": "This sort of defect wasn't checked systematically, but donors' levels deeper than 0.1 eV were 0.3 eV from measured ones on average, and anion vacancies' 0.5 eV."}}, "run_times": {"this_property": ["Our DFT code, r²SCAN single point (8 atoms, 75 k-points): 9 s on 4 vCPUs (Intel Xeon).", "Our DFT code, HSE06 single point with band energies (8 atoms, 75 k-points, bands at 1 k-point): 45 s on 16 vCPUs (Intel Xeon).", "Our DFT code, r²SCAN single point with band energies (8 atoms, 5×5×5 k-mesh, bands at 4 k-points): 9 s on 4 vCPUs (Intel Xeon).", "Our DFT code, r²SCAN DFPT permittivity and Born charges with their ground state (8 atoms, 75 k-points): 17 min on 4 vCPUs (Intel Xeon).", "Our DFT code, r²SCAN DFPT Γ-point phonons with their ground state (8 atoms, 75 k-points): 16 min on 16 vCPUs (Intel Xeon).", "pydefect, finite-size charge corrections, 29 runs: 2 to 4 s each on 4 vCPUs, summing to 74 s.", "Its runs, timed or not, include those on the perfect crystal, and the semilocal search for the defect's structures."]}}